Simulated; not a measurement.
{"formula": "PdGa3", "space_group": "Pnma", "property": "optical response and colour of a metal", "method": {"name": "r²SCAN", "program": "dft", "known_error": "In our tests on 21 metals, its reflectance near 633 nm missed the measured one by 4 percentage points in the median, but by 19 to 28 in copper, TiN and AuAl₂, and in an earlier test by 38 in VN."}, "notes": ["The spectrum is that of independent particles, without local fields or spin–orbit coupling. The free electrons' damping isn't calculated, but taken as 0.1 eV. The transitions between bands are smeared by 0.1 eV, and their lifetimes, which would smooth peaks and dips, are left out.", "A reflectance is a flat surface's at normal incidence, and the colour is that of its mirror reflection in daylight. They and ε are means over polarisations. The film is free-standing and has that mean ε, and the sunlight is AM1.5G. The sphere is far smaller than the wavelength, and a value for a range is a mean over photon energy.", "The lowest plasmon is taken as the first energy at which ε₁ rises through zero with an ε₂ under 2, or under 5 if that zero is sharp. The strongest peak of energy loss can lie far higher. Over 8 eV ε₁ often grazes zero, so the plasmon can be many eV wide, and another zero could have counted. Its energy hasn't been tested against measurement."], "structure": {"cell": {"a": 6.513, "b": 7.962, "c": 5.108}, "sites": [["Pd", "4c", 0.1456, 0.25, 0.0663], ["Ga", "4c", 0.5457, 0.25, 0.9319], ["Ga", "8d", 0.1642, 0.5323, 0.8343]], "relaxed_in": "r²SCAN", "starting_structure": "a guess, made by putting other elements into a known structure and scaling its cell"}, "values": {"unscreened_plasma_energy_of_free_electrons_eV": 5.78, "least_unscreened_plasma_energy_over_polarisations_eV": 5.41, "polarisation_of_plasmon_and_onset": "along b", "lowest_plasmon_eV": 14.52, "interband_onset_eV": null, "reflectance_percent": {"450 nm": 65, "550 nm": 69, "633 nm": 68, "650 nm": 68}, "permittivity_at_633_nm": {"ε1": -12, "ε2": 34}, "interband_ε2": {"0.5 eV": 64, "0.75 eV": 48, "1 eV": 43, "1.25 eV": 39, "1.5 eV": 35, "2 eV": 32, "3 eV": 15, "5 eV": 6.8}, "plasmonic_quality_−ε1/ε2_at_633_nm": 0.34, "colour_CIELAB": {"L*": 86, "a*": -1, "b*": 2, "C*": 3}, "sunlight_absorbed_by_an_opaque_piece_percent": 30, "daylight_through_a_10_nm_film_percent": 14, "width_of_hyperbolic_range_eV": 0.0, "absorption_of_a_small_sphere_in_water_um2_per_um3": {"400 to 700 nm": 11, "700 to 1350 nm": 3.5}, "mean_interband_ε2_from_800_to_2500_nm": 44}, "ground_state": {"method": "r²SCAN", "program": "dft", "energy_above_hull_meV_per_atom": 58, "magnetic_order": "none"}, "notes_on_the_results": {"notes": ["The free electrons' plasma energy is 5.78 eV (5.4 along a, 6.1 along b and 5.8 along c). The plasmon is given for light polarised along b, where the crystal conducts best. With the transitions between bands, the lowest plasmon lies at 14.52 eV, where that polarisation's ε₁ rises through zero and ε₂, with the free electrons' part, is 0.56.", "For light polarised along b, the ε₂ of the transitions between bands is already over 1 at 0.3 eV, the lowest energy that is looked at, so no onset is given. A clear window, in which it stays under 1 just above the plasmon, is looked for only where the plasmon lies under 5 eV.", "At 633 nm, depending on the polarisation, it reflects 68% along a, 66% along b and 70% along c, a contrast of 4 points.", "The absorption of a small sphere of it in water has no strong, clear peak between 0.5 and 5 eV, but rises to 79 μm² per μm³ by 5 eV. The sphere's plasmon needs ε₁ near −3.5 and a small ε₂.", "From 0.98 eV to 1.15 eV, ε₁ is negative for one polarisation and positive for another. But to count as hyperbolic it has to be larger in size than ε₂ in both, and no such range is 0.05 eV wide. Within that stretch it comes nearest at 1.04 eV, where ε is 2.9 + 47i along a, −25 + 41i along b and −25 + 50i along c.", "The remaining notes are on the crystal's structure and ground state.", "Another structure of this formula, one from Alexandria in space group Cmcm, lies 25 meV per atom below the crystal."]}, "run_times": {"this_property": ["r²SCAN single point with independent-particle optics (16 atoms, 240 k-points, 120-point k-mesh for the optics, 215 bands, k·p interpolation between the k-points): 8.7 min on 4 vCPUs (Intel Xeon)."]}}